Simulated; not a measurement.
{"formula": "Ba2Zn2Ge", "space_group": "C2/m", "property": "orbital make-up of the electronic states", "method": {"name": "r²SCAN, with Löwdin's projections of the states", "program": "our DFT code", "known_error": "In our tests on 61 crystals, our DFT code and VASP agreed within 0.05 eV on a centre and 1 point on a share nine times in ten, but another choice of orbitals often changes a share by 10 to 60% of itself, and typically moves a centre by 0.1 eV, or by 0.3 for an early metal's d and 0.7 for a metal's p."}, "notes": ["Our DFT code projects the states on free atoms' orbitals, made orthogonal by Löwdin's method, and our own script averages over energy, so counts and shares are approximate.", "A shell's centre is the mean energy of the middle 80% of its filled states, over all its element's atoms, and its marks are the means around their 10% and 90% points. Its count includes its share of the bonds, so a formally empty shell has one too.", "In our tests against measurement (in arXiv:1505.05245 and arXiv:2007.11150), r²SCAN put the d states of Zn and Cd 1.6 to 3.2 eV too high.", "Energies are from the Fermi level, and states are counted down to −17 eV. A shell may have gaps between its marks, so its centre is a mean and needn't be a level. Weight in a distant band can pull a mark far out, and the centre too.", "Densities of states are of both spins, and are converged to about 5%, except beside narrow peaks and in dips. Those at the Fermi level are averaged over about 0.1 eV, so beside a steep edge they take in its tail.", "The rest of the states lies in shells that aren't named, such as most elements' outer s, or in no orbital, as between the atoms. Most metals' empty p shells aren't projected on, so their neighbours' counts and shares take in part of that weight.", "The empty d shell of Ba is projected on for the shares, and not for the counts.", "The d shell of Ba is wide enough to take in part of the neighbours' states, so its weight at the Fermi level can be too high.", "These states are calculated without spin–orbit coupling, which would split Ba 5p."], "caution": "The crystal's structure or ground state is in some doubt; see the notes after the results.", "values": {"filled_shells": {"Ba 5p": {"electrons_per_atom": 6.0, "centre_eV": -13.97, "lower_mark_eV": -14.3, "upper_mark_eV": -13.7}, "Zn 3d": {"electrons_per_atom": 10.0, "centre_eV": -7.23, "lower_mark_eV": -7.5, "upper_mark_eV": -7.0}, "Ge 4s": {"electrons_per_atom": 1.8, "centre_eV": -7.93, "lower_mark_eV": -8.9, "upper_mark_eV": -3.6}, "Ge 4p": {"electrons_per_atom": 4.3, "centre_eV": -1.72, "lower_mark_eV": -4.8, "upper_mark_eV": -0.5}}, "states_at_the_fermi_level_per_eV_per_atom": 0.5, "mean_states_per_eV_per_atom_in_ranges_from_the_fermi_level": {"−1.5 to 0 eV": 0.67, "−0.3 to 0 eV": 0.69, "0 to 0.3 eV": 0.46, "0 to 1.5 eV": 0.64}, "shares_at_the_fermi_level_percent": {"Ba 5d": 57, "Ge 4p": 15, "Ge 4s": 1, "the rest": 27}, "states_at_the_fermi_level_per_eV_per_atom_of_its_element": {"Ba 5d": 0.71, "Zn 3d": 0.006, "Ge 4s": 0.014, "Ge 4p": 0.36}}, "structure": {"cell": {"a": 12.467, "b": 4.414, "c": 12.209, "beta": 112.71}, "sites": [["Ba", "4i", 0.0958, 0, 0.3957], ["Ba", "4i", 0.3029, 0, 0.869], ["Zn", "4i", 0.0343, 0, 0.9097], ["Zn", "4i", 0.3751, 0, 0.3623], ["Ge", "4i", 0.4317, 0, 0.1785]], "relaxed_in": "r²SCAN", "starting_structure": "a calculated one from the Alexandria database"}, "ground_state": {"method": "r²SCAN", "program": "our DFT code", "energy_above_hull_meV_per_atom": 75, "magnetic_order": "ferromagnetic", "kind_of_order_is_decided_in_this_method": false}, "notes_on_the_results": {"notes": ["Within 1.5 eV of the Fermi level the density of states, per eV and atom and averaged over about 0.1 eV, is highest (0.91) at −1.05 eV. It stays above half of that from −1.68 to −0.53 eV, which reaches beyond those 1.5 eV. Within 1.5 eV of the Fermi level it is lowest (0.45) at −0.45 eV.", "The remaining notes are on the crystal's structure and ground state.", "The magnetic order is undecided, since a rougher run with opposed spins, which are slight within the atomic spheres, ended near or below parallel spins and wasn't followed up. DFT often gives a metal weak moments that the real one lacks, so this one's may not be real."]}, "run_times": {"this_property": ["Our DFT code, r²SCAN single point with density of states, 2 runs (10 atoms, 9×9×9 k-mesh, 16×16×16 k-mesh for the density of states, spin-polarised): 4.7 to 5.2 min each on 16 vCPUs (AMD EPYC).", "Of these, the runs added for the analysis of the shells (methods run: r²SCAN) used 76 vCPU-minutes.", "Of these, the runs added for the analysis of the Fermi level (methods run: r²SCAN) used 83 vCPU-minutes.", "A calculation may also rest on runs that weren't added for it."]}}